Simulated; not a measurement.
{"formula": "Sr3Ag4Sn4", "space_group": "Immm", "property": "optical response and colour of a metal", "method": {"name": "r²SCAN", "program": "dft", "known_error": "In our tests on 21 metals, its reflectance near 633 nm missed the measured one by 4 percentage points in the median, but by 19 to 28 in copper, TiN and AuAl₂, and in an earlier test by 38 in VN."}, "notes": ["The spectrum is that of independent particles, without local fields or spin–orbit coupling. The free electrons' damping isn't calculated, but taken as 0.1 eV. The transitions between bands are smeared by 0.1 eV, and their lifetimes, which would smooth peaks and dips, are left out.", "A reflectance is a flat surface's at normal incidence, and the colour is that of its mirror reflection in daylight. They and ε are means over polarisations. The film is free-standing and has that mean ε, and the sunlight is AM1.5G. The sphere is far smaller than the wavelength, and a value for a range is a mean over photon energy. The dip is the lowest clear local minimum from 390 to 750 nm, and its place is only rough.", "r²SCAN puts the filled d bands of Ag too high, so any transitions from them begin too low, in a true metal by some tenths of an eV.", "The lowest plasmon is taken as the first energy at which ε₁ rises through zero with an ε₂ under 2, or under 5 if that zero is sharp. The strongest peak of energy loss can lie far higher. Over 8 eV ε₁ often grazes zero, so the plasmon can be many eV wide, and another zero could have counted. Its energy hasn't been tested against measurement."], "caution": "The crystal's structure or ground state is in some doubt; see the notes after the results.", "values": {"unscreened_plasma_energy_of_free_electrons_eV": 4.44, "least_unscreened_plasma_energy_over_polarisations_eV": 2.56, "polarisation_of_plasmon_and_onset": "along a", "lowest_plasmon_eV": 11.46, "interband_onset_eV": null, "reflectance_percent": {"450 nm": 44, "550 nm": 48, "633 nm": 58, "650 nm": 57}, "permittivity_at_633_nm": {"ε1": -4.9, "ε2": 12}, "dip_in_reflectance": {"wavelength_nm": 400, "reflectance_percent": 36}, "interband_ε2": {"0.5 eV": 34, "0.75 eV": 34, "1 eV": 27, "1.25 eV": 18, "1.5 eV": 13, "2 eV": 11, "3 eV": 7.0, "5 eV": 5.0}, "plasmonic_quality_−ε1/ε2_at_633_nm": 0.42, "colour_CIELAB": {"L*": 76, "a*": 8, "b*": 7, "C*": 10}, "sunlight_absorbed_by_an_opaque_piece_percent": 40, "daylight_through_a_10_nm_film_percent": 42, "width_of_hyperbolic_range_eV": 0.0, "absorption_of_a_small_sphere_in_water_um2_per_um3": {"400 to 700 nm": 28, "700 to 1350 nm": 6.6}, "mean_interband_ε2_from_800_to_2500_nm": 25}, "structure": {"cell": {"a": 4.363, "b": 4.805, "c": 28.818}, "sites": [["Sr", "2a", 0, 0, 0], ["Sr", "4j", 0.5, 0, 0.3539], ["Ag", "4i", 0, 0, 0.4512], ["Ag", "4j", 0.5, 0, 0.1893], ["Sn", "4i", 0, 0, 0.2531], ["Sn", "4j", 0.5, 0, 0.094]], "relaxed_in": "r²SCAN", "starting_structure": "a calculated one from the Alexandria database"}, "ground_state": {"method": "r²SCAN", "program": "dft", "energy_above_hull_meV_per_atom": 73, "magnetic_order": "none"}, "notes_on_the_results": {"notes": ["The free electrons' plasma energy is 4.44 eV (5.2 along a, 5.0 along b and 2.6 along c). The plasmon is given for light polarised along a, where the crystal conducts best. That polarisation's ε₁ first rises through zero at 2.40 eV, but with an ε₂ of 4.0 that is too damped to count as a plasmon. With such a loss a zero counts only if its width is under a fifth of its energy, and this one's width is 0.60 eV. The lowest zero that is sharp, or has little loss, is the plasmon at 11.46 eV.", "Up to 8 eV, the mean ε₂ of the transitions between bands has a local peak of 9.7 at 3.5 eV. For light polarised along a, the ε₂ of the transitions between bands is already over 1 at 0.3 eV, the lowest energy that is looked at, so no onset is given. A clear window, in which it stays under 1 just above the plasmon, is looked for only where the plasmon lies under 5 eV.", "At 633 nm, by axis, ε is −5.9 + 5.8i along a, −7.2 + 15i along b and −1.6 + 14i along c. Depending on the polarisation, it reflects 62% along a, 60% along b and 50% along c, a contrast of 12 points.", "Between 0.5 and 5 eV, a small sphere of it in water absorbs with its most prominent peak at 2.21 eV, where its cross-section for each volume is 33 μm² per μm³ and ε is −2.7 + 3.9i for the polarisation that absorbs most. By 5 eV that cross-section has risen further, to 100. The sphere's plasmon needs ε₁ near −3.5 and a small ε₂.", "From 2.26 eV to 3.56 eV, ε₁ is negative for one polarisation and positive for another, and that is the widest of several such stretches. But to count as hyperbolic it has to be larger in size than ε₂ in both, and no such range is 0.05 eV wide. Within that stretch it comes nearest at 3.01 eV, where ε is 2.5 + 6.1i along a, −2.4 + 5.6i along b and 0.96 + 9.6i along c.", "The remaining notes are on the crystal's structure and ground state.", "Another structure of this formula, one from Alexandria in space group Immm too but with its atoms arranged differently, lies 41 meV per atom below the crystal."]}, "run_times": {"this_property": ["r²SCAN single point with independent-particle optics (11 atoms, 200 k-points, 181 bands, k·p interpolation between the k-points): 7.5 min on 4 vCPUs (Intel Xeon)."]}}